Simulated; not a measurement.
{"material": "amorphous SiO₂/largely crystalline HfO₂ with an oxide layer of Ra, at 3.6×10¹⁴ cations/cm²", "family": "thinner and thicker dipole layers between amorphous silica and largely crystalline hafnia", "design": {"dopant": "Ra", "codopant": null, "share": 50, "cations": 4}, "added_cations_1e14_per_cm2": {"Ra": 3.63}, "method": "Learned potentials made this structure. NEP89 quenched the two films, and PET-MAD relaxed them, and then, with every mass set to 25 u, melted the middle of the stack at 5000 K, held it at 3200 K for 4.5 ps, cooled it to 1400 K in 9 ps and then to 100 K, and relaxed it. r²SCAN at 500 eV (PAW, Γ point, dipole correction) then relaxed it for up to 12 steps, towards 0.12 eV/Å. Atoms tagged 0 stayed where the potentials put them, and those tagged 2 moved as one body. The undoped stacks' and crystalline oxides' values were calculated beforehand in the DFT code, with the same PAW files. A threshold shift is the vacuum step of a blank, which is the same stack with a layer of HfO₂, less this stack's. The blank's layer has as many cations as this one. What HSE06 adds to the blank is taken from a blank with eight. No cell was tested for whether bonds still join the silica to the hafnia.", "check_against_measurements": "At this dose the method failed its check. With La, Al and Y, mean shifts from the blank were 0.165 V off, where predicting no shift gives 0.166, though the three came out in the measured order. From the stack with no layer, which wasn't the check's zero, they were 0.05 V off. The measured values were interpolated or scaled from other doses, and the other elements and quantities are unchecked at this one. No measured shift was compared for Ra.", "limits": "There is no silicon channel, gate metal or fixed charge, and the layer was put at the interface by hand. The potentials have no explicit long-range electrostatics. PET-MAD's energies favour large dipoles more than r²SCAN's do, so it probably exaggerates differences between layers. The slab's free faces can set its gap. The melt's height is fixed by an assumed volume for each oxide, which the added thickness mostly repeats.", "note": "This is one small glass. Its step scatters from glass to glass by 0.6 to 1.2 V, depending on the layer, so only the mean of many is a prediction. A state's shares are as the DFT code divides it among the atoms, and another division would give other shares.", "zero_of_the_shifts": "The blank only adds HfO₂ to HfO₂, which should shift nothing, yet its vacuum step lies 0.21 ± 0.05 V from that of the stack with no layer, for an unknown cause. So the zero of these shifts is unsure by about that much, and those from the blank were mostly more negative than the measured ones.", "threshold_shift_of_all_cells_V": {"mean": -0.875, "standard_error": 0.082, "cells": 128, "mean_from_the_stack_with_no_layer": -0.662}, "r2SCAN": {"vacuum_step_hafnia_less_silica_eV": -1.554, "slab_gap_eV": 4.12, "highest_filled_state_shares": {"Si": 0.0, "O": 0.92, "Hf": 0.04, "Ra": 0.05}, "lowest_empty_state_shares": {"Si": 0.0, "O": 0.4, "Hf": 0.6, "Ra": 0.0}, "threshold_shift_V": -0.382, "largest_force_left_eV_per_angstrom": 0.057, "dopants": {"Ra": {"effective_coordination_number": 6.02, "oxygen_bond_angstrom": 2.84, "share_of_its_oxygens_on_Si": 0.29, "share_of_its_oxygens_on_Hf": 0.81}}, "Si_O_Si_bridges": 45, "oxygens_on_one_Si": 6, "O_O_bonds": 0}, "structure_from_the_learned_potentials": {"cell_angstrom": [10.5, 10.5, 28.0], "elements": "Si O O O O Si Si O O O Si O Si O O Si Si O Si Si O O O O O O O Si O O Si O O O O O O O Si O Si Si O O Si O Si O O O O Si O O O O Si O O O Si O O Si O O Si O O Si Si Si O Hf Hf O O O O O O O O Hf O Hf O O O O O Hf O Hf O Hf O O O O O Hf Hf O O Hf Hf O O O O O Hf Hf O O O O Hf Hf O O O O Hf Hf O O O O Hf Hf O O Hf Hf O Hf Hf O O O Hf O O O O O Ra Ra Ra Ra", "tags": "00000101101101110010101010110010110000110110010101101101111000011010010022122212111111222121212112212111221211122211112212211211122222211221221111111111", "positions_angstrom": [[2.89, 8.423, 5.654], [7.888, 6.806, 6.003], [8.286, 2.009, 6.981], [9.665, 8.575, 5.506], [4.387, 8.602, 5.079], [7.834, 2.673, 14.29], [6.776, 9.222, 8.536], [2.873, 5.658, 9.738], [10.324, 4.194, 12.689], [8.072, 8.752, 7.672], [1.387, 9.703, 10.703], [0.258, 6.007, 10.183], [1.938, 3.24, 6.721], [7.246, 0.054, 9.26], [9.083, 8.117, 13.146], [9.165, 5.964, 9.829], [1.843, 8.073, 8.196], [3.144, 2.26, 6.242], [8.184, 8.334, 11.855], [1.388, 6.0, 6.196], [6.29, 1.915, 10.492], [4.971, 0.527, 5.489], [1.689, 0.818, 10.405], [1.742, 9.541, 5.297], [8.614, 4.643, 10.631], [8.966, 5.626, 8.191], [8.627, 7.378, 10.519], [9.185, 3.585, 11.746], [0.643, 9.047, 7.654], [0.4, 2.81, 6.417], [0.044, 1.092, 10.066], [2.182, 4.626, 5.959], [6.61, 7.856, 12.118], [7.945, 3.112, 12.714], [7.006, 9.18, 5.244], [5.868, 2.868, 5.934], [1.496, 6.551, 7.728], [10.315, 5.756, 5.899], [2.868, 7.819, 12.368], [6.108, 8.152, 9.568], [8.16, 8.385, 6.078], [6.732, 0.352, 10.769], [8.278, 3.932, 15.293], [10.125, 0.452, 6.027], [8.85, 5.644, 6.567], [4.324, 3.406, 9.714], [0.329, 9.528, 6.116], [1.967, 8.513, 9.744], [4.987, 1.571, 7.993], [9.792, 2.206, 10.969], [1.95, 6.468, 12.163], [9.874, 1.693, 6.998], [10.278, 10.006, 10.551], [4.098, 7.73, 11.347], [2.157, 7.042, 5.219], [7.863, 10.03, 11.66], [5.516, 8.408, 11.059], [1.889, 3.903, 10.933], [1.952, 9.183, 12.148], [5.635, 9.435, 7.409], [4.702, 1.822, 6.4], [6.578, 3.609, 8.295], [3.113, 8.473, 7.271], [1.64, 5.553, 10.836], [6.236, 2.364, 14.605], [1.97, 3.516, 8.306], [2.86, 4.012, 9.572], [10.328, 1.296, 8.483], [8.047, 4.34, 6.103], [5.6, 2.587, 9.141], [7.188, 3.207, 6.825], [5.518, 9.542, 5.796], [3.448, 2.105, 21.093], [10.447, 0.634, 22.486], [3.358, 6.382, 19.011], [6.943, 2.104, 21.098], [5.192, 4.592, 22.863], [5.198, 7.033, 22.914], [3.045, 5.714, 17.12], [5.199, 9.841, 22.859], [6.507, 7.346, 17.168], [7.199, 10.051, 18.108], [5.266, 2.609, 19.395], [3.488, 1.772, 18.854], [5.131, 8.036, 19.315], [10.492, 6.631, 18.795], [10.444, 4.632, 20.906], [10.442, 7.356, 21.101], [10.453, 9.884, 20.902], [10.146, 10.268, 17.833], [1.7, 9.839, 22.857], [5.533, 9.059, 17.619], [3.445, 4.633, 20.908], [1.65, 4.154, 17.338], [10.445, 2.107, 21.1], [8.735, 3.528, 17.234], [3.478, 8.747, 17.018], [3.446, 7.354, 21.103], [8.693, 4.592, 22.862], [10.216, 5.002, 17.511], [6.95, 7.352, 21.095], [3.39, 9.457, 15.138], [6.844, 6.453, 18.995], [1.734, 2.843, 19.213], [1.7, 1.78, 22.91], [3.448, 0.634, 22.484], [5.097, 1.454, 15.988], [8.692, 7.036, 22.921], [1.634, 5.428, 19.131], [1.492, 4.137, 15.396], [8.704, 2.306, 19.143], [3.452, 9.878, 20.903], [6.946, 5.886, 22.49], [8.694, 3.222, 21.388], [6.925, 2.235, 17.134], [1.696, 7.995, 19.216], [5.081, 5.463, 18.854], [0.08, 2.472, 17.215], [6.945, 0.636, 22.489], [8.695, 8.472, 21.386], [7.601, 4.911, 18.023], [1.693, 4.588, 22.862], [8.7, 9.845, 22.854], [3.536, 0.937, 14.853], [0.157, 1.358, 18.857], [1.695, 8.47, 21.386], [8.68, 7.374, 19.316], [2.012, 0.371, 18.608], [3.368, 7.887, 13.892], [5.193, 1.785, 22.916], [5.195, 3.224, 21.388], [5.199, 8.47, 21.387], [1.689, 7.031, 22.916], [6.946, 9.882, 20.905], [10.441, 5.884, 22.491], [6.836, 1.344, 18.907], [3.611, 2.724, 17.072], [1.696, 3.222, 21.386], [3.443, 5.884, 22.493], [0.155, 7.633, 17.105], [8.694, 1.785, 22.915], [6.947, 4.63, 20.907], [1.358, 9.213, 17.524], [4.884, 0.562, 17.969], [1.469, 9.657, 15.536], [5.488, 9.938, 15.67], [5.351, 10.045, 11.163], [8.859, 1.473, 14.628], [0.098, 6.15, 14.428], [1.053, 2.036, 14.006], [8.577, 9.622, 15.603], [5.373, 5.041, 16.152]]}, "structure_after_r2SCAN": {"cell_angstrom": [10.5, 10.5, 28.0], "elements": "Si O O O O Si Si O O O Si O Si O O Si Si O Si Si O O O O O O O Si O O Si O O O O O O O Si O Si Si O O Si O Si O O O O Si O O O O Si O O O Si O O Si O O Si O O Si Si Si O Hf Hf O O O O O O O O Hf O Hf O O O O O Hf O Hf O Hf O O O O O Hf Hf O O Hf Hf O O O O O Hf Hf O O O O Hf Hf O O O O Hf Hf O O O O Hf Hf O O Hf Hf O Hf Hf O O O Hf O O O O O Ra Ra Ra Ra", "tags": "00000101101101110010101010110010110000110110010101101101111000011010010022122212111111222121212112212111221211122211112212211211122222211221221111111111", "positions_angstrom": [[2.89, 8.423, 5.654], [7.888, 6.806, 6.003], [8.286, 2.009, 6.981], [9.665, 8.575, 5.506], [4.387, 8.602, 5.079], [7.749, 2.821, 14.114], [6.776, 9.222, 8.536], [2.818, 5.652, 9.769], [10.309, 4.282, 12.516], [8.072, 8.752, 7.672], [1.412, 9.699, 10.69], [0.241, 6.013, 10.175], [1.938, 3.24, 6.721], [7.206, 0.076, 9.234], [9.09, 8.166, 13.054], [9.156, 5.979, 9.802], [1.843, 8.073, 8.196], [3.144, 2.26, 6.242], [8.173, 8.356, 11.789], [1.388, 6.0, 6.196], [6.236, 1.909, 10.488], [4.971, 0.527, 5.489], [1.704, 0.807, 10.376], [1.742, 9.541, 5.297], [8.574, 4.636, 10.512], [8.966, 5.626, 8.191], [8.606, 7.393, 10.46], [9.184, 3.605, 11.622], [0.643, 9.047, 7.654], [0.4, 2.81, 6.417], [0.059, 1.076, 10.054], [2.182, 4.626, 5.959], [6.612, 7.836, 12.083], [7.92, 3.129, 12.522], [7.006, 9.18, 5.244], [5.868, 2.868, 5.934], [1.496, 6.551, 7.728], [10.315, 5.756, 5.899], [2.887, 7.773, 12.32], [6.113, 8.143, 9.547], [8.16, 8.385, 6.078], [6.685, 0.352, 10.745], [8.218, 4.148, 15.013], [10.125, 0.452, 6.027], [8.85, 5.644, 6.567], [4.32, 3.439, 9.689], [0.329, 9.528, 6.116], [1.979, 8.51, 9.733], [4.987, 1.571, 7.993], [9.805, 2.198, 10.924], [1.926, 6.458, 12.168], [9.874, 1.693, 6.998], [10.297, 9.989, 10.544], [4.102, 7.66, 11.276], [2.157, 7.042, 5.219], [7.834, 10.039, 11.601], [5.507, 8.377, 11.034], [1.885, 3.86, 10.937], [2.013, 9.175, 12.115], [5.635, 9.435, 7.409], [4.702, 1.822, 6.4], [6.578, 3.609, 8.295], [3.113, 8.473, 7.271], [1.581, 5.503, 10.88], [6.118, 2.655, 14.35], [1.97, 3.516, 8.306], [2.843, 4.02, 9.582], [10.328, 1.296, 8.483], [8.047, 4.34, 6.103], [5.585, 2.599, 9.136], [7.188, 3.207, 6.825], [5.518, 9.542, 5.796], [3.43, 2.17, 20.794], [10.429, 0.699, 22.188], [3.362, 6.597, 18.643], [6.925, 2.169, 20.799], [5.174, 4.656, 22.564], [5.18, 7.098, 22.615], [3.051, 5.897, 16.804], [5.181, 9.906, 22.56], [6.523, 7.565, 16.827], [7.172, 10.234, 17.821], [5.234, 2.75, 19.109], [3.46, 1.93, 18.558], [5.106, 8.212, 18.999], [10.486, 6.758, 18.485], [10.426, 4.697, 20.607], [10.424, 7.42, 20.802], [10.434, 9.948, 20.603], [10.139, 10.432, 17.547], [1.682, 9.903, 22.558], [5.514, 9.248, 17.312], [3.426, 4.698, 20.609], [1.707, 4.308, 17.031], [10.427, 2.172, 20.801], [8.709, 3.68, 16.935], [3.453, 8.927, 16.748], [3.427, 7.418, 20.805], [8.675, 4.657, 22.563], [10.234, 5.148, 17.202], [6.932, 7.416, 20.796], [3.376, 9.613, 14.862], [6.83, 6.628, 18.636], [1.714, 2.996, 18.932], [1.681, 1.845, 22.611], [3.43, 0.699, 22.186], [5.032, 1.644, 15.688], [8.673, 7.101, 22.622], [1.656, 5.607, 18.849], [1.544, 4.266, 15.13], [8.69, 2.472, 18.842], [3.433, 9.943, 20.604], [6.928, 5.95, 22.191], [8.676, 3.287, 21.09], [6.886, 2.45, 16.856], [1.668, 8.156, 18.919], [5.077, 5.654, 18.565], [0.072, 2.629, 16.902], [6.926, 0.701, 22.19], [8.677, 8.536, 21.087], [7.628, 5.112, 17.694], [1.675, 4.653, 22.563], [8.681, 9.91, 22.555], [3.51, 1.099, 14.544], [0.145, 1.53, 18.532], [1.677, 8.534, 21.087], [8.678, 7.518, 19.034], [1.994, 0.531, 18.316], [3.458, 7.898, 13.809], [5.175, 1.85, 22.617], [5.176, 3.289, 21.089], [5.18, 8.535, 21.088], [1.671, 7.095, 22.617], [6.928, 9.946, 20.606], [10.422, 5.949, 22.193], [6.807, 1.527, 18.586], [3.568, 2.901, 16.792], [1.678, 3.287, 21.087], [3.424, 5.948, 22.194], [0.123, 7.8, 16.814], [8.675, 1.849, 22.616], [6.928, 4.694, 20.608], [1.34, 9.376, 17.236], [4.855, 0.738, 17.669], [1.463, 9.859, 15.262], [5.45, 10.122, 15.382], [5.322, 10.015, 11.143], [8.693, 1.615, 14.571], [-0.091, 6.178, 14.374], [0.991, 2.11, 13.89], [8.59, 9.646, 15.424], [5.355, 5.294, 15.709]]}, "run_times": ["melt and quench of 2 cells with the learned potential PET-MAD, 64 runs (152 atoms): 1,861 to 4,522 s each on 4 vCPUs (AMD EPYC, Intel Xeon).", "r²SCAN relaxation, 128 runs (152 atoms): 225 to 1,373 s each on 16 vCPUs (AMD EPYC, Intel Xeon).", "HSE06 single point, 4 runs (152 atoms): 377 to 443 s each on 16 vCPUs (AMD EPYC)."]}